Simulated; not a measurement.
{"formula": "LiYSiO4", "space_group": "P2_1/c", "property": "lattice thermal conductivity", "of": {"temperature_K": 300}, "method": {"name": "the phonons' Boltzmann equation with three-phonon, four-phonon and isotope scattering, and wave-like tunnelling between branches, on forces from r²SCAN", "program": "The DFT code, phono3py 4.13 and FourPhonon 1.3, with our own scripts for the force constants", "known_error": "In our test of r²SCAN near 300 K on 44 crystals that are bonded in three dimensions, it lay typically 13% above single crystals' measured values and 50% above polycrystals', and one in ten was off by a factor of 2."}, "notes": ["The crystal is taken as perfectly ordered, and any mixing of its elements on one kind of site, as in a solid solution, would usually lower the conductivity, and greatly if their masses differ widely.", "The conductivity is a mean over directions, for the perfect lattice as it is at 0 K, whether or not that survives to this temperature.", "The force constants were fitted to the forces in 70 randomly displaced supercells, with Born charges found by perturbation theory with r²SCAN.", "The strongest bonds set the cubic forces' share, which says little of a loosely held atom.", "The carriers' medians are weighted by the heat that each mode carries, and that of the free path needn't be the product of the other two. These medians follow whichever modes still carry the heat, so more scattering can raise them.", "Branches are counted from the lowest at each wavevector.", "The phonons' mesh has 147 wavevectors, and a listed mode's share of the heat is that of all its equivalent wavevectors together. The modes nearest Γ also stand for the longer waves that the mesh misses, so their shares, and those of the lowest frequencies, depend on the mesh.", "Tunnelling between branches is in the conductivity, and is left out of the shares of the heat and of the medians.", "An element's sites are numbered in the order in which the structure lists them.", "Wavevectors q are in the reciprocal axes of the conventional cell.", "The remaining notes are on the crystal's structure and ground state.", "The gap in r²SCAN is typically 20 to 30% too narrow, by our tests."], "structure": {"cell": {"a": 5.405, "b": 6.181, "c": 10.835, "beta": 113.59}, "sites": [["Li", "4e", 0.0799, 0.1337, 0.4305], ["Y", "4e", 0.4465, 0.6177, 0.6523], ["Si", "4e", 0.0947, 0.6512, 0.3588], ["O", "4e", 0.1843, 0.6633, 0.9747], ["O", "4e", 0.2252, 0.0713, 0.9447], ["O", "4e", 0.2312, 0.1402, 0.2236], ["O", "4e", 0.2393, 0.6613, 0.2518]], "relaxed_in": "r²SCAN", "starting_structure": "a calculated one from the Materials Project"}, "values": {"conductivity_W_per_m_K": 6.8, "conductivity_by_axis_W_per_m_K": {"a": 8.0, "b": 6.9, "c": 5.9}, "principal_conductivities_W_per_m_K": [5.4, 6.9, 8.0], "isotopically_pure_conductivity_W_per_m_K": 6.8, "conductivity_in_100_nm_grains_W_per_m_K": 4.5, "conductivity_by_axis_within_one_100_nm_grain_W_per_m_K": {"a": 5.5, "b": 4.4, "c": 4.0}, "frequency_below_which_heat_is_carried_in_100_nm_grains_cm-1": {"50%": 89, "90%": 213}, "percent_of_heat_by_the_lowest_three_branches_in_100_nm_grains": 58, "lattice_thermal_diffusivity_mm2_per_s": 2.8, "isochoric_heat_capacity_MJ_per_m3_K": 2.42, "heat_carriers": {"median_free_path_nm": 42, "median_speed_km_per_s": 3.4, "median_lifetime_ps": 9.8, "percent_of_heat_capacity_that_carries_half_the_heat": 0.74}, "frequency_below_which_heat_is_carried_cm-1": {"50%": 75, "90%": 166}, "percent_of_heat_by_frequency_cm-1": {"0 to 25": 3, "25 to 50": 24, "50 to 75": 24, "75 to 100": 22, "100 to 125": 10, "125 to 150": 5, "150 to 175": 3, "175 to 200": 2, "200 to 225": 2, "225 to 250": 1, "over 250": 5}, "percent_of_heat_by_branch": {"1": 26, "2": 27, "3": 15, "4": 7, "5": 8, "6": 3, "7 to 84": 14}, "modes_that_carry_the_most_heat": [{"branch": 3, "at": "q = (0, 1/7, 0)", "equivalent_wavevectors": 2, "frequency_cm-1": 52, "speed_km_per_s": 6.5, "lifetime_ps": 25, "percent_of_heat": 3.9}, {"branch": 3, "at": "q = (1/7, 0, 0)", "equivalent_wavevectors": 2, "frequency_cm-1": 74, "speed_km_per_s": 7.2, "lifetime_ps": 13, "percent_of_heat": 3.3}, {"branch": 2, "at": "q = (0, 1/7, 0)", "equivalent_wavevectors": 2, "frequency_cm-1": 34, "speed_km_per_s": 4.2, "lifetime_ps": 49, "percent_of_heat": 3.3}, {"branch": 3, "at": "q = (1/7, 1/7, 0)", "equivalent_wavevectors": 4, "frequency_cm-1": 89, "speed_km_per_s": 6.7, "lifetime_ps": 9.4, "percent_of_heat": 3.3}, {"branch": 2, "at": "q = (1/7, 1/7, 0)", "equivalent_wavevectors": 4, "frequency_cm-1": 49, "speed_km_per_s": 3.7, "lifetime_ps": 29, "percent_of_heat": 3.2}, {"branch": 2, "at": "q = (1/7, 1/7, −1/3)", "equivalent_wavevectors": 4, "frequency_cm-1": 54, "speed_km_per_s": 3.7, "lifetime_ps": 24, "percent_of_heat": 2.8}, {"branch": 1, "at": "q = (0, 1/7, 0)", "equivalent_wavevectors": 2, "frequency_cm-1": 24, "speed_km_per_s": 3.2, "lifetime_ps": 70, "percent_of_heat": 2.8}, {"branch": 2, "at": "q = (1/7, 0, −1/3)", "equivalent_wavevectors": 2, "frequency_cm-1": 48, "speed_km_per_s": 3.8, "lifetime_ps": 33, "percent_of_heat": 2.6}], "heat_capacity_weighted_anharmonic_linewidth_percent_of_frequency": 1.7, "cubic_forces_at_classical_thermal_displacements_percent_of_harmonic": 14, "four_phonon_percent_of_heat_carrying_phonons_scattering": 4, "tunnelling_percent_of_conductivity": 6}, "ground_state": {"method": "r²SCAN", "program": "dft", "energy_above_hull_meV_per_atom": 0, "magnetic_order": "none"}, "notes_on_the_results": {"notes": ["The direction of the lowest principal value lies 2° from the normal to a and b.", "The conductivity would be 4% higher without four-phonon scattering, and unchanged in the relaxation-time approximation.", "Our own correction for the longest sound waves, which phono3py's mesh samples poorly, gives 18% of the conductivity.", "The grains' walls are taken to scatter every phonon. The conductivity in grains includes 0.42 W/(m K) of tunnelling, which was calculated again with the walls' scattering added to the modes' widths. The values by axis within one grain include tunnelling.", "Tunnelling isn't calculated again for the mean values without four-phonon scattering and with one isotope of each element, but is held at 0.42 W/(m K).", "By the fitted force constants, the lowest optical mode at Γ is 84 cm⁻¹, moving the atoms mostly along b, with 52% of its kinetic energy on Y, 35% on O (15% on O3 and 11% on O4) and 13% on Si; and the lowest mode of the waves that double the cell, at q = (0, 0, 1/2), is 51 cm⁻¹, with 51% of its kinetic energy on Y, 32% on O and 14% on Si. A mode can be low because its atoms are heavy, so these shares needn't show which atom is held most loosely.", "A separate calculation of its harmonic spectrum, by frozen waves, found no imaginary mode at its own wavevectors."]}, "run_times": {"this_property": ["Drawing of randomly displaced supercells: 3 s on 4 vCPUs (AMD EPYC).", "r²SCAN single point, 68 runs: from 6 s (112 atoms, 2 k-points) to 39 s (140 atoms, 6 k-points) on 16 vCPUs, summing to 14 min.", "r²SCAN single point, 6 runs (84 atoms, 2 k-points): 13 to 15 s each on 4 vCPUs (AMD EPYC), summing to 85 s.", "r²SCAN DFPT permittivity and Born charges with their ground state (28 atoms, 30 k-points, further k-points of its own for the field's response): 26 s on 16 vCPUs (AMD EPYC).", "phono3py and FourPhonon, phonon Boltzmann transport with three-phonon scattering and randomly sampled four-phonon processes, after a fit of force constants to given forces (28 atoms, 147 three-phonon q-points): 10 min on 16 vCPUs (AMD EPYC).", "Together these used 6.6 vCPU-hours."]}}